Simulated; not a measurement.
{"material": "amorphous Si₀.₉Zn₀.₁O₁.₉ on monolayer MoS₂", "family": "amorphous insulators on monolayer channels", "design": {"channel": "MoS2", "host": "Si", "guest": "Zn", "share": 0.1, "nitrogen": 0}, "what": "one periodic stack of amorphous Si₀.₉Zn₀.₁O₁.₉ and monolayer MoS₂, with two interfaces", "formula": "Mo12Zn4H8O88S24Si40", "method": "A stack is periodic, with one perfect trigonal prismatic sheet of 12 formula units between the two faces of a film of the insulator. The film was melted and quenched alone by the learned potential PET-MAD, with every mass set to 25 u, and four hydrogens on each face, which extra anions balance (two H₂O in an oxide). Restraints kept it within 21 Å, the anions apart, and each hydrogen on an anion near its face. That potential, with D3's dispersion, laid the sheet on the film and set the stack's height. Then r²SCAN+rVV10 relaxed its atoms for up to about eight steps at Γ, and r²SCAN at one other k-point lined up the sheet and the film's middle by the potentials at their atoms. The insulator's edges are medians over 6 cells of the glass alone, which PET-MAD quenched and r²SCAN relaxed. They are from PBE0 with 1/ε∞ of exact exchange, in one snapshot of PET-MAD's zero-point and 300 K vibrations. The sheet is cut from the 2H crystal, as r²SCAN+rVV10 relaxes that. Its edges are the free sheet's in HSE06, each moved as spin–orbit coupling moves r²SCAN's. The code is our DFT code, but for the crystal, the spin–orbit shifts and the glass's ε∞, which are VASP's.", "check_against_measurements": {"summary": "This method failed its check, against 20 barriers for holes by photoemission on MoS₂ and WS₂ of one or more layers. A change of insulator was 1.31 eV off (root mean square), where 0.5 was allowed and predicting no change gives 1.28. The values were 1.0 eV off, and the worst, one each of TiO₂ and ZnO, 2.5 eV. Three changes of channel on silica were 0.95 eV off, against 0.57. Six conduction edges by internal photoemission were from 0.4 eV too low to 1.4 eV too high. These figures are from before hydrogen was tethered to the anions in the melt. The channel's gap, which the barrier for electrons subtracts, is unchecked, as are the density, the permittivity and the bonds.", "properties": {}}, "caveats": ["The barriers rest on the dipoles of the film's faces, which the potential and the assumed amount of hydrogen set, and the standard errors leave that out. The potential feels no long-range field, and nothing keeps a film unpolarised. So a stack's barriers are for the film's middle, between faces whose own can differ by 2 eV. An insulator that is grown on a sheet may meet it quite differently, and its screening of the sheet's gap isn't included.", "A stack has a gap if r²SCAN gives it over 0.3 eV at its one k-point. The others are averaged in, and the mean is unsound if they are the majority.", "By our own rule, a cell is partly crystallised if its cations' strongest Bragg peak is over half a perfect crystal's. Glassy ones have 0.15 to 0.4 of it, and some lie between.", "The hybrid's gaps of these glasses can miss those of real films by about 2 eV either way. Silica's is 9.9 eV against a measured 8.9 (Afanas'ev and Stesmans, 2000).", "The quick quench leaves defects in some films, such as molecules of water, or silicon with under four anions."], "against_photoemission": "This very pair wasn't compared. In the check's SiO₂ on monolayer MoS₂, the insulator's conduction edge over the channel's valence edge is 1.41 eV above one group's measured value. In the check's SiO₂ on multilayer MoS₂, the insulator's conduction edge over the channel's valence edge is 0.97 eV above one group's measured value. This design may miss by another amount.", "this_stack": {"electron_barrier_ev": 3.149, "hole_barrier_ev": 3.666, "r2scan_gap_at_one_k_point_ev": 1.821}, "mean_of_all_stacks": {"electron_barrier_ev": 2.503, "hole_barrier_ev": 4.311, "percent_with_a_gap": 100.0}, "partly_crystallised": false, "strongest_bragg_peak_of_the_cations": 0.223, "closest_pair_across_without_hydrogen": {"atoms": "S–O", "angstrom": 3.01}, "hydrogens_on_no_anion": 0, "oxygens_with_two_or_more_hydrogens": 0, "silicons_with_under_four_anions": 0, "quench_ps": 14.1, "structure_from_learned_potential": {"lattice_angstrom": [[11.0, 0.0, 0.0], [-5.5, 9.526, 0.0], [0.0, 0.0, 27.776]], "sites_fractional": [["Mo", 0.1789, 0.6654, 0.056], ["S", 0.8458, 0.3333, 0.9999], ["S", 0.8451, 0.3321, 0.1117], ["Mo", 0.3449, 0.9986, 0.0555], ["S", 0.0113, 0.6647, 0.0003], ["S", 0.0119, 0.6663, 0.1118], ["Mo", 0.1781, 0.1656, 0.0552], ["S", 0.8456, 0.8315, 0.999], ["S", 0.8446, 0.8329, 0.1111], ["Mo", 0.3455, 0.4993, 0.0555], ["S", 0.0123, 0.1667, 0.9992], ["S", 0.0106, 0.1646, 0.1109], ["Mo", 0.5121, 0.8323, 0.055], ["S", 0.1785, 0.4984, 0.9999], ["S", 0.1784, 0.4983, 0.1116], ["Mo", 0.5129, 0.3338, 0.0556], ["S", 0.1784, 0.9988, 0.9994], ["S", 0.1787, 0.9995, 0.1114], ["Mo", 0.679, 0.6657, 0.0552], ["S", 0.3458, 0.3328, 0.9994], ["S", 0.3453, 0.3327, 0.1109], ["Mo", 0.8453, 0.9984, 0.0545], ["S", 0.5121, 0.6651, 0.9992], ["S", 0.5125, 0.6665, 0.1112], ["Mo", 0.6799, 0.1655, 0.0555], ["S", 0.3445, 0.8321, 0.9994], ["S", 0.3468, 0.8342, 0.1112], ["Mo", 0.8448, 0.4987, 0.056], ["S", 0.5127, 0.1667, 0.0004], ["S", 0.5123, 0.1659, 0.1114], ["Mo", 0.0115, 0.8323, 0.0555], ["S", 0.6795, 0.4993, 0.9997], ["S", 0.6787, 0.5003, 0.1116], ["Mo", 0.0116, 0.3322, 0.0556], ["S", 0.6787, 0.9993, 0.9988], ["S", 0.6797, 0.9979, 0.1105], ["O", 0.9139, 0.2164, 0.5047], ["O", 0.2152, 0.7899, 0.8261], ["Si", 0.0772, 0.5253, 0.2944], ["Si", 0.1474, 0.7644, 0.6975], ["O", 0.9626, 0.1897, 0.6735], ["Si", 0.5107, 0.4058, 0.2667], ["Si", 0.3884, 0.5772, 0.5162], ["O", 0.2099, 0.2843, 0.2124], ["O", 0.1547, 0.2068, 0.7951], ["Si", 0.8272, 0.7268, 0.5368], ["O", 0.1759, 0.011, 0.5856], ["O", 0.6255, 0.2984, 0.8318], ["O", 0.5259, 0.1599, 0.3826], ["O", 0.3449, 0.8989, 0.3518], ["O", 0.7288, 0.3766, 0.3423], ["Si", 0.2194, 0.3506, 0.2671], ["O", 0.93, 0.5213, 0.2804], ["Si", 0.9172, 0.2692, 0.6339], ["O", 0.4733, 0.4918, 0.5242], ["O", 0.9387, 0.7669, 0.5809], ["Si", 0.7664, 0.3138, 0.7136], ["Si", 0.7791, 0.0032, 0.8307], ["O", 0.3932, 0.4539, 0.2718], ["Si", 0.3978, 0.7344, 0.694], ["O", 0.0723, 0.3632, 0.4329], ["O", 0.6487, 0.0554, 0.2128], ["O", 0.5911, 0.3575, 0.4788], ["O", 0.3705, 0.9384, 0.2382], ["Si", 0.498, 0.3209, 0.7057], ["O", 0.3825, 0.6817, 0.7493], ["O", 0.4043, 0.0573, 0.8005], ["Si", 0.0415, 0.8931, 0.6146], ["Si", 0.7778, 0.1689, 0.5382], ["O", 0.9543, 0.9621, 0.6374], ["O", 0.4972, 0.8451, 0.2758], ["O", 0.011, 0.7644, 0.8885], ["O", 0.8098, 0.1768, 0.4138], ["O", 0.2667, 0.4359, 0.7108], ["Si", 0.2015, 0.1155, 0.5399], ["O", 0.6782, 0.5167, 0.276], ["Zn", 0.773, 0.2725, 0.8308], ["Si", 0.6348, 0.843, 0.5183], ["O", 0.4336, 0.1791, 0.6751], ["O", 0.1414, 0.0285, 0.491], ["O", 0.7579, 0.8247, 0.3742], ["O", 0.0553, 0.3787, 0.6058], ["O", 0.0323, 0.6368, 0.7298], ["O", 0.5556, 0.5912, 0.4041], ["O", 0.4444, 0.6499, 0.6589], ["O", 0.3117, 0.6832, 0.2064], ["Si", 0.9301, 0.0322, 0.6836], ["O", 0.3679, 0.9236, 0.4356], ["O", 0.3497, 0.4637, 0.8027], ["O", 0.138, 0.6149, 0.8986], ["O", 0.4722, 0.7375, 0.5344], ["Si", 0.335, 0.778, 0.2543], ["O", 0.5022, 0.3464, 0.2123], ["Si", 0.9008, 0.8199, 0.3596], ["Zn", 0.4354, 0.0342, 0.704], ["Si", 0.0493, 0.0435, 0.784], ["O", 0.1328, 0.2128, 0.5552], ["O", 0.4466, 0.0813, 0.8906], ["O", 0.7188, 0.7831, 0.5508], ["O", 0.3609, 0.5748, 0.4595], ["O", 0.5113, 0.9036, 0.7009], ["O", 0.1343, 0.4953, 0.7786], ["Si", 0.3646, 0.0239, 0.3908], ["O", 0.1338, 0.4402, 0.2613], ["O", 0.2611, 0.0817, 0.3858], ["O", 0.9699, 0.5678, 0.8234], ["O", 0.8059, 0.1613, 0.5963], ["O", 0.8987, 0.8175, 0.4896], ["O", 0.3727, 0.2533, 0.8472], ["O", 0.8578, 0.6558, 0.3468], ["Si", 0.1775, 0.3639, 0.5788], ["Si", 0.0034, 0.9503, 0.4565], ["Si", 0.9397, 0.2054, 0.4468], ["O", 0.6689, 0.0027, 0.5275], ["Zn", 0.7974, 0.3373, 0.4061], ["Zn", 0.1462, 0.0848, 0.3367], ["O", 0.0476, 0.4583, 0.3482], ["O", 0.2862, 0.4639, 0.3761], ["Si", 0.5753, 0.2327, 0.3309], ["Si", 0.4502, 0.3516, 0.4951], ["O", 0.6996, 0.8941, 0.8741], ["Si", 0.3564, 0.8039, 0.396], ["O", 0.7658, 0.9485, 0.7005], ["O", 0.9713, 0.0754, 0.4426], ["O", 0.0249, 0.0261, 0.7266], ["O", 0.6562, 0.8207, 0.4619], ["Si", 0.2827, 0.5161, 0.7618], ["O", 0.8558, 0.4639, 0.4568], ["O", 0.9019, 0.9728, 0.8118], ["Si", 0.4701, 0.1795, 0.8443], ["O", 0.8548, 0.3525, 0.6647], ["Si", 0.2492, 0.9241, 0.7941], ["O", 0.7723, 0.5607, 0.5309], ["Si", 0.5358, 0.0026, 0.2568], ["O", 0.2039, 0.6871, 0.2901], ["Si", 0.0075, 0.5252, 0.7724], ["Si", 0.3941, 0.4869, 0.419], ["O", 0.2528, 0.8903, 0.7358], ["Si", 0.3239, 0.305, 0.8005], ["O", 0.3662, 0.2194, 0.5309], ["O", 0.474, 0.2829, 0.3071], ["Si", 0.7489, 0.4228, 0.5002], ["Si", 0.6196, 0.7626, 0.4068], ["O", 0.2179, 0.6509, 0.404], ["O", 0.089, 0.828, 0.6591], ["O", 0.8698, 0.374, 0.7604], ["Si", 0.1544, 0.484, 0.3929], ["O", 0.2954, 0.3906, 0.6192], ["O", 0.6649, 0.9609, 0.7855], ["O", 0.8489, 0.1654, 0.8435], ["O", 0.1233, 0.9555, 0.8015], ["O", 0.1515, 0.2384, 0.3076], ["O", 0.4081, 0.2927, 0.755], ["O", 0.5013, 0.451, 0.6779], ["O", 0.9845, 0.9201, 0.3166], ["O", 0.7354, 0.2908, 0.5337], ["O", 0.3682, 0.3445, 0.4452], ["O", 0.2571, 0.7261, 0.6726], ["O", 0.9999, 0.8683, 0.408], ["O", 0.2387, 0.4934, 0.5424], ["Si", 0.8039, 0.5274, 0.3102], ["O", 0.6622, 0.3741, 0.7177], ["Si", 0.0827, 0.6869, 0.8611], ["Si", 0.3757, 0.4795, 0.6652], ["O", 0.598, 0.1333, 0.2938], ["O", 0.4974, 0.7938, 0.3889], ["O", 0.6807, 0.1433, 0.7212], ["Si", 0.6661, 0.9894, 0.7292], ["H", 0.7194, 0.1529, 0.2138], ["H", 0.2503, 0.5837, 0.2115], ["H", 0.1242, 0.1978, 0.2067], ["H", 0.4079, 0.3049, 0.1995], ["H", 0.4658, 0.1218, 0.9226], ["H", 0.9669, 0.8059, 0.8701], ["H", 0.672, 0.9279, 0.9016], ["H", 0.1087, 0.607, 0.9318]]}, "structure_after_r2scan": {"lattice_angstrom": [[11.0, 0.0, 0.0], [-5.5, 9.526, 0.0], [0.0, 0.0, 27.776]], "sites_fractional": [["Mo", 0.1998, 0.6658, 0.0558], ["S", 0.8661, 0.3327, 0.999], ["S", 0.8655, 0.3311, 0.1117], ["Mo", 0.3654, 0.9987, 0.0551], ["S", 0.0323, 0.6646, 0.9999], ["S", 0.0328, 0.6659, 0.112], ["Mo", 0.1992, 0.1653, 0.0547], ["S", 0.8662, 0.8311, 0.9985], ["S", 0.8658, 0.8325, 0.1112], ["Mo", 0.366, 0.4989, 0.0551], ["S", 0.0329, 0.1659, 0.9984], ["S", 0.0316, 0.1639, 0.1107], ["Mo", 0.5323, 0.8321, 0.0548], ["S", 0.1991, 0.4987, 0.9994], ["S", 0.1991, 0.4979, 0.1115], ["Mo", 0.5328, 0.3332, 0.0551], ["S", 0.1989, 0.9983, 0.9987], ["S", 0.1993, 0.9993, 0.1115], ["Mo", 0.6993, 0.6655, 0.0551], ["S", 0.3662, 0.3325, 0.9986], ["S", 0.3655, 0.3319, 0.1108], ["Mo", 0.8658, 0.9981, 0.0543], ["S", 0.5325, 0.6652, 0.9988], ["S", 0.5324, 0.6657, 0.1114], ["Mo", 0.6997, 0.1652, 0.055], ["S", 0.3651, 0.8319, 0.9988], ["S", 0.3673, 0.8339, 0.1113], ["Mo", 0.8655, 0.4984, 0.0557], ["S", 0.533, 0.1664, 0.9997], ["S", 0.5326, 0.166, 0.1112], ["Mo", 0.0327, 0.8323, 0.0552], ["S", 0.7001, 0.4992, 0.999], ["S", 0.6987, 0.4991, 0.1117], ["Mo", 0.0322, 0.3318, 0.0552], ["S", 0.6988, 0.9985, 0.9983], ["S", 0.7001, 0.998, 0.1107], ["O", 0.9118, 0.2143, 0.5062], ["O", 0.2184, 0.7941, 0.8251], ["Si", 0.0614, 0.519, 0.297], ["Si", 0.1483, 0.7702, 0.6975], ["O", 0.959, 0.1936, 0.6737], ["Si", 0.4949, 0.3986, 0.269], ["Si", 0.3852, 0.5755, 0.5149], ["O", 0.1953, 0.2833, 0.2128], ["O", 0.1554, 0.2095, 0.7957], ["Si", 0.8251, 0.7252, 0.5382], ["O", 0.1701, 0.0048, 0.5821], ["O", 0.6262, 0.3028, 0.8326], ["O", 0.5111, 0.1549, 0.3852], ["O", 0.3351, 0.8949, 0.3533], ["O", 0.715, 0.371, 0.3441], ["Si", 0.2067, 0.3477, 0.2678], ["O", 0.9133, 0.5106, 0.2818], ["Si", 0.9136, 0.2705, 0.6331], ["O", 0.4711, 0.4914, 0.523], ["O", 0.9269, 0.7605, 0.5852], ["Si", 0.7659, 0.3175, 0.7127], ["Si", 0.7804, 0.0104, 0.8298], ["O", 0.3804, 0.451, 0.2722], ["Si", 0.3973, 0.7366, 0.6932], ["O", 0.0687, 0.3599, 0.4346], ["O", 0.6068, 0.058, 0.2095], ["O", 0.5907, 0.3602, 0.4774], ["O", 0.3363, 0.9391, 0.2436], ["Si", 0.4946, 0.3219, 0.7053], ["O", 0.3827, 0.6845, 0.7485], ["O", 0.4038, 0.0636, 0.8017], ["Si", 0.0392, 0.8943, 0.6141], ["Si", 0.7728, 0.1666, 0.5379], ["O", 0.9599, 0.9721, 0.6366], ["O", 0.4721, 0.8438, 0.2725], ["O", 0.0228, 0.7658, 0.8912], ["O", 0.8041, 0.1757, 0.4157], ["O", 0.265, 0.4384, 0.7102], ["Si", 0.2014, 0.1152, 0.5378], ["O", 0.6633, 0.509, 0.277], ["Zn", 0.7728, 0.2769, 0.8317], ["Si", 0.6323, 0.8398, 0.5172], ["O", 0.428, 0.1798, 0.6748], ["O", 0.1468, 0.0357, 0.4874], ["O", 0.7483, 0.8229, 0.3718], ["O", 0.0509, 0.3756, 0.6039], ["O", 0.0321, 0.6428, 0.7297], ["O", 0.5483, 0.5884, 0.4024], ["O", 0.4424, 0.6514, 0.6579], ["O", 0.2679, 0.6865, 0.2065], ["Si", 0.9316, 0.0374, 0.6832], ["O", 0.3562, 0.9178, 0.4374], ["O", 0.3491, 0.4679, 0.8021], ["O", 0.1443, 0.6076, 0.8944], ["O", 0.4688, 0.7363, 0.5324], ["Si", 0.3054, 0.7781, 0.256], ["O", 0.4845, 0.329, 0.2164], ["Si", 0.8907, 0.815, 0.3594], ["Zn", 0.437, 0.0359, 0.7006], ["Si", 0.0498, 0.0469, 0.7837], ["O", 0.1323, 0.2116, 0.5543], ["O", 0.4448, 0.0872, 0.8918], ["O", 0.7132, 0.7785, 0.5506], ["O", 0.3551, 0.5709, 0.4584], ["O", 0.5122, 0.9058, 0.6999], ["O", 0.1329, 0.498, 0.7772], ["Si", 0.3514, 0.0174, 0.3927], ["O", 0.1214, 0.4377, 0.264], ["O", 0.2437, 0.0704, 0.3879], ["O", 0.9726, 0.5727, 0.8233], ["O", 0.7986, 0.161, 0.5965], ["O", 0.9087, 0.8268, 0.4947], ["O", 0.3755, 0.2617, 0.8475], ["O", 0.8453, 0.6498, 0.3473], ["Si", 0.1748, 0.3621, 0.5777], ["Si", 0.0018, 0.9503, 0.4564], ["Si", 0.9347, 0.2029, 0.4479], ["O", 0.6666, 0.9996, 0.527], ["Zn", 0.8019, 0.3407, 0.404], ["Zn", 0.1384, 0.0821, 0.337], ["O", 0.0328, 0.452, 0.3512], ["O", 0.2769, 0.4606, 0.3756], ["Si", 0.5588, 0.2291, 0.3338], ["Si", 0.4487, 0.3513, 0.4939], ["O", 0.697, 0.9045, 0.8733], ["Si", 0.3477, 0.8007, 0.3974], ["O", 0.7672, 0.9509, 0.7], ["O", 0.9643, 0.0719, 0.4432], ["O", 0.0277, 0.0331, 0.7261], ["O", 0.6558, 0.8152, 0.4613], ["Si", 0.2818, 0.519, 0.761], ["O", 0.8561, 0.463, 0.4562], ["O", 0.9017, 0.978, 0.8108], ["Si", 0.47, 0.185, 0.8453], ["O", 0.8549, 0.3575, 0.6638], ["Si", 0.2508, 0.929, 0.7938], ["O", 0.7729, 0.5606, 0.5302], ["Si", 0.5056, 0.0025, 0.2566], ["O", 0.1847, 0.6821, 0.2947], ["Si", 0.0068, 0.5294, 0.7718], ["Si", 0.3874, 0.4833, 0.4177], ["O", 0.2559, 0.8957, 0.7355], ["Si", 0.3243, 0.3095, 0.8006], ["O", 0.367, 0.2203, 0.5306], ["O", 0.4579, 0.283, 0.3121], ["Si", 0.7479, 0.4223, 0.4989], ["Si", 0.6129, 0.76, 0.4058], ["O", 0.2102, 0.647, 0.4053], ["O", 0.0924, 0.8366, 0.6593], ["O", 0.8681, 0.3793, 0.7597], ["Si", 0.1463, 0.4803, 0.3942], ["O", 0.2914, 0.3901, 0.6188], ["O", 0.6657, 0.9662, 0.7847], ["O", 0.854, 0.1742, 0.8411], ["O", 0.1216, 0.9562, 0.8006], ["O", 0.1397, 0.2337, 0.308], ["O", 0.407, 0.2955, 0.7549], ["O", 0.4986, 0.4522, 0.6774], ["O", 0.9791, 0.9149, 0.317], ["O", 0.7304, 0.2882, 0.5325], ["O", 0.3643, 0.3422, 0.4444], ["O", 0.2564, 0.7295, 0.6726], ["O", 0.9826, 0.8577, 0.4093], ["O", 0.2367, 0.4928, 0.5419], ["Si", 0.7889, 0.5204, 0.3112], ["O", 0.6586, 0.3738, 0.7169], ["Si", 0.0895, 0.6884, 0.861], ["Si", 0.3733, 0.4807, 0.6643], ["O", 0.5762, 0.1297, 0.295], ["O", 0.4901, 0.7929, 0.3904], ["O", 0.6817, 0.1465, 0.7196], ["Si", 0.6674, 0.9928, 0.7283], ["H", 0.6781, 0.1553, 0.21], ["H", 0.2195, 0.5862, 0.2116], ["H", 0.1081, 0.1981, 0.2069], ["H", 0.3918, 0.2914, 0.2024], ["H", 0.4742, 0.1266, 0.9237], ["H", 0.9778, 0.8097, 0.8749], ["H", 0.6963, 0.9409, 0.9047], ["H", 0.1527, 0.6193, 0.9288]]}, "definitions": "The barrier for holes is the channel's valence edge less the insulator's, and that for electrons is the insulator's conduction edge less the channel's. By our own rule, the glass's valence edge passes over one filled level for every 20 anions, which in oxides usually puts it 0.2 to 0.7 eV under the highest, and with nitrogen can put it further. Its conduction edge passes over up to as many empty levels that are spread over fewer than ten atoms.", "run_times": ["r²SCAN and HSE06 on the channel in our DFT code, 2 runs (3 to 12 atoms): 8 to 30 s each on 16 vCPUs (AMD EPYC, Intel Xeon).", "melt, quench and vibrations of the glass with PET-MAD, 6 runs (116 atoms): 1,247 to 2,965 s each on 4 vCPUs (AMD EPYC, Intel Xeon).", "r²SCAN relaxation of the glass in our DFT code, 6 runs (116 atoms): 167 to 259 s each on 16 vCPUs (AMD EPYC, Intel Xeon).", "levels of the glass in our DFT code, once with HSE06 and twice with dielectric-dependent PBE0, 6 runs (116 atoms): 216 to 389 s each on 16 vCPUs (AMD EPYC, Intel Xeon).", "melt and quench of the film with PET-MAD, 16 runs (140 atoms): 1,826 to 2,728 s each on 4 vCPUs (AMD EPYC).", "relaxation of the sheet on the film with PET-MAD and D3, 16 runs (176 atoms): 410 to 1,169 s each on 4 vCPUs (AMD EPYC).", "r²SCAN+rVV10 relaxation of the stack in our DFT code, 16 runs (176 atoms): 52 to 173 s each on 16 vCPUs (AMD EPYC, Intel Xeon)."]}